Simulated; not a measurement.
{"formula": "Ba3Ag2N", "space_group": "C2/c", "property": "orbital make-up of the electronic states", "method": {"name": "r²SCAN, with Löwdin's projections of the states", "program": "our DFT code", "known_error": "In our tests on 61 crystals, our DFT code and VASP agreed within 0.05 eV on a centre and 1 point on a share nine times in ten, but another choice of orbitals often changes a share by 10 to 60% of itself, and typically moves a centre by 0.1 eV, or by 0.3 for an early metal's d and 0.7 for a metal's p."}, "notes": ["Our DFT code projects the states on free atoms' orbitals, made orthogonal by Löwdin's method, and our own script averages over energy, so counts and shares are approximate.", "A shell's centre is the mean energy of the middle 80% of its filled states, over all its element's atoms, and its marks are the means around their 10% and 90% points. Its count includes its share of the bonds, so a formally empty shell has one too.", "What a shell has below the lowest energy that is counted, as in the 2s bands of N, O and F, is left out, so its count can be short.", "Energies are from the Fermi level, and states are counted down to −12 eV, or −17 for Ba 5p. A shell may have gaps between its marks, so its centre is a mean and needn't be a level. Weight in a distant band can pull a mark far out, and the centre too.", "Densities of states are of both spins, and are converged to about 5%, except beside narrow peaks and in dips. Those at the Fermi level are averaged over about 0.1 eV, so beside a steep edge they take in its tail.", "The rest of the states lies in shells that aren't named, such as most elements' outer s, or in no orbital, as between the atoms. Most metals' empty p shells aren't projected on, so their neighbours' counts and shares take in part of that weight.", "The empty d shell of Ba is projected on for the shares, and not for the counts.", "The d shell of Ba is wide enough to take in part of the neighbours' states, so its weight at the Fermi level can be too high.", "These states are calculated without spin–orbit coupling, which would split Ba 5p."], "structure": {"cell": {"a": 12.472, "b": 8.766, "c": 7.606, "beta": 100.09}, "sites": [["Ba", "4e", 0, 0.1337, 0.25], ["Ba", "8f", 0.1324, 0.4353, 0.9764], ["Ag", "8f", 0.1908, 0.1999, 0.6328], ["N", "4e", 0, 0.4152, 0.25]], "relaxed_in": "r²SCAN", "starting_structure": "a calculated one from the Alexandria database"}, "values": {"filled_shells": {"Ba 5p": {"electrons_per_atom": 6.0, "centre_eV": -13.84, "lower_mark_eV": -14.6, "upper_mark_eV": -12.8}, "Ag 4d": {"electrons_per_atom": 9.9, "centre_eV": -4.81, "lower_mark_eV": -5.2, "upper_mark_eV": -4.4}, "N 2p": {"electrons_per_atom": 4.7, "centre_eV": -1.68, "lower_mark_eV": -2.2, "upper_mark_eV": -1.2}}, "states_at_the_fermi_level_per_eV_per_atom": 0.45, "mean_states_per_eV_per_atom_in_ranges_from_the_fermi_level": {"−1.5 to 0 eV": 0.41, "−0.3 to 0 eV": 0.44, "0 to 0.3 eV": 0.61, "0 to 1.5 eV": 0.68}, "shares_at_the_fermi_level_percent": {"Ba 5d": 54, "N 2p": 6, "Ag 4d": 1, "the rest": 39}, "states_at_the_fermi_level_per_eV_per_atom_of_its_element": {"Ba 5d": 0.49, "Ag 4d": 0.013, "N 2p": 0.15}}, "ground_state": {"method": "r²SCAN", "program": "our DFT code", "energy_above_hull_meV_per_atom": 105, "magnetic_order": "none"}, "notes_on_the_results": {"notes": ["Within 1.5 eV of the Fermi level the density of states, per eV and atom and averaged over about 0.1 eV, is highest (1.29) at the lower end of that range. Unaveraged, it is under 0.002, as in a gap or a very light band, from about −0.77 to −0.52 eV."]}, "run_times": {"this_property": ["Our DFT code, r²SCAN single point with density of states, 2 runs (12 atoms, 5×5×5 k-mesh, 9×9×9 k-mesh for the density of states): 42 to 47 s each on 16 vCPUs (AMD EPYC).", "Of these, the runs added for the analysis of the shells (methods run: r²SCAN) used 13 vCPU-minutes.", "Of these, the runs added for the analysis of the Fermi level (methods run: r²SCAN) used 11 vCPU-minutes.", "A calculation may also rest on runs that weren't added for it."]}}